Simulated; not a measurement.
{"formula": "CuSeF", "space_group": "Pmn2_1", "property": "band gap", "method": {"name": "HSE06, without phonons or spin–orbit coupling", "program": "dft", "known_error": "In our tests HSE06 closed several narrow gaps, of up to 0.3 eV, and an optical one of 0.75 eV. A zero can also be false where the real crystal has a lower symmetry."}, "notes": ["The calculation keeps the crystal's symmetry, so it could miss a gap that needs orbitals or charges to order, or atoms to pair."], "values": {"band_gap_eV": 0.0}, "structure": {"cell": {"a": 3.547, "b": 5.87, "c": 4.356}, "sites": [["Cu", "2a", 0, 0.1928, 0], ["Se", "2a", 0, 0.5457, 0.2494], ["F", "2a", 0, 0.9585, 0.6832]], "relaxed_in": "r²SCAN", "starting_structure": "a calculated one from the Open Quantum Materials Database"}, "ground_state": {"method": "r²SCAN", "program": "dft", "energy_above_hull_meV_per_atom": 145, "band_gap_eV": 0.0, "magnetic_order": "none"}, "notes_on_the_results": {"notes": ["The remaining notes are on the crystal's structure and ground state.", "Another structure of this formula, one from Alexandria in space group C2/m, lies 66 meV per atom below the crystal."]}, "run_times": {"this_property": ["HSE06 single point with band energies (6 atoms, 192 k-points, bands at 9 k-points): 23 s on 16 vCPUs (AMD EPYC).", "HSE06 single point (6 atoms, 192 k-points): 13 s on 16 vCPUs (AMD EPYC).", "Together these used 9.6 vCPU-minutes."]}}